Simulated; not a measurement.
{"formula": "SrLa2P2N6", "space_group": "P-1", "property": "effective masses", "method": {"name": "r²SCAN without spin–orbit coupling or phonons, as the bare bands' conductivity masses, averaged over each edge's carriers at 300 K", "program": "The DFT code and BoltzTraP2 26.3.1", "known_error": "In our tests against HSE06 with spin–orbit coupling, r²SCAN's mean masses were 8% off for the electrons of 12 semiconductors and 13% off for the holes of nine, which were mostly too light."}, "notes": ["A carrier's mass is the harmonic mean over directions.", "The distance to the next band is the least at one k-point, among the states within 0.1 eV of the edge.", "The remaining notes are on the crystal's structure and ground state.", "The gap in r²SCAN is typically 20 to 30% too narrow, by our tests."], "values": {"electron_mass_mₑ": 0.64, "electron_masses_by_direction_mₑ": {"at 18° from [111]": 0.39, "at 14° from [11−1]": 0.75, "at 21° from b": 1.3}, "electron_density_of_states_mass_mₑ": 0.69, "effective_density_of_conduction_states_at_300_K_per_cm3": 1.4e+19, "conduction_bottom_at": "Γ", "distance_to_the_next_conduction_band_eV": 0.7, "hole_mass_mₑ": 1.3, "hole_masses_by_direction_mₑ": {"at 19° from b": 0.6, "at 14° from [1−1−1]": 1.8, "at 14° from [111]": 14}, "hole_density_of_states_mass_mₑ": 2.4, "effective_density_of_valence_states_at_300_K_per_cm3": 9.3e+19, "valence_top_at": "Γ", "distance_to_the_next_valence_band_eV": 0.39}, "structure": {"cell": {"a": 5.476, "b": 5.947, "c": 6.585, "alpha": 112.01, "beta": 95.92, "gamma": 115.81}, "sites": [["Sr", "1a", 0, 0, 0], ["La", "2i", 0.2547, 0.4295, 0.6726], ["P", "2i", 0.3324, 0.7738, 0.2626], ["N", "2i", 0.2044, 0.5124, 0.3176], ["N", "2i", 0.207, 0.9748, 0.3478], ["N", "2i", 0.4708, 0.2094, 0.8932]], "relaxed_in": "r²SCAN", "starting_structure": "a calculated one from the Alexandria database"}, "ground_state": {"method": "r²SCAN", "program": "dft", "energy_above_hull_meV_per_atom": 111, "magnetic_order": "none"}, "run_times": {"this_property": ["r²SCAN single point with band energies, 5 runs (11 atoms, 64 k-points): from 7 s (bands at 303 k-points) to 11 s (bands at 320 k-points) on 16 vCPUs (AMD EPYC), summing to 45 s.", "BoltzTraP2, band interpolation and Boltzmann transport (11 atoms, 3 bands, 703 irreducible k-points): 16 s on 4 vCPUs (AMD EPYC).", "Together these used 13 vCPU-minutes."]}}